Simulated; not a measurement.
{"formula": "La3Ni7Zn2", "space_group": "R-3m", "property": "relaxed structure and formation energy", "method": {"name": "r²SCAN", "program": "dft", "known_error": "On alloys and other crystals with few anions or none in our tests, it missed measured formation enthalpies by 0.05 eV per atom and volumes by 1.5% on average. Its competing phases and elements may have used any of our builds. Put on one zero, their energies agreed within 0.13 meV per atom in nine of ten, but about one magnetic run in fifty ended in another state."}, "notes": ["A learned potential took the relaxation's first steps, and DFT finished it. No distortion of lower symmetry was looked for, except any that an order of spins or orbitals brings, so the crystal may be unstable against one.", "The hull is built from a list of measured and predicted phases of these elements, in the same method. Most of those were relaxed by a learned potential and then loosely by DFT, which in a few left the potential's cell as it was.", "In our tests the cohesive energies of 22 transition metals missed by 0.4 eV per atom on average, and a compound carries its elements' errors in proportion.", "The states at the Fermi level are averaged over about 0.1 eV.", "A label such as La1 counts that element's sites, in the structure's order.", "The formation energy is relative to double hcp La, ferromagnetic fcc Ni and hcp Zn.", "Our list of phases has no other structure of this formula, so none was compared."], "structure": {"cell": {"a": 5.186, "c": 24.349}, "sites": [["La", "3a", 0, 0, 0], ["La", "6c", 0, 0, 0.1401], ["Ni", "3b", 0, 0, 0.5], ["Ni", "18h", 0.1626, 0.8374, 0.4146], ["Zn", "6c", 0, 0, 0.3313]], "relaxed_in": "r²SCAN", "before_relaxation": {"source": "a calculated one from the Alexandria database", "space_group": "R-3m", "cell": {"a": 5.223, "c": 24.64}, "sites": [["La", "3a", 0, 0, 0], ["La", "6c", 0, 0, 0.1402], ["Ni", "3b", 0, 0, 0.5], ["Ni", "18h", 0.1633, 0.8367, 0.4151], ["Zn", "6c", 0, 0, 0.3316]]}}, "values": {"formation_energy_eV_per_atom": -0.304, "energy_above_hull_meV_per_atom": 22, "cohesive_energy_eV_per_atom": 4.25, "band_gap_eV": 0.0, "states_at_fermi_level_per_eV_per_atom": 0.58, "unenhanced_sommerfeld_coefficient_mJ_per_K2_per_mol_of_atoms": 1.37, "density_g_per_cm3": 8.42, "volume_Å3_per_atom": 15.75, "magnetic_order": "none", "dimensions_of_bonding": 3, "is_polar": false, "nearest_neighbours_Å": {"Ni–Zn": 2.47, "Ni–Ni": 2.53, "La–Ni": 2.96, "La–Zn": 2.99}, "neighbours": {"La1": "6 Zn at 2.99 Å, 12 Ni at 3.26 Å and 2 La at 3.41 Å", "La2": "12 Ni (6 at 2.96, 3 at 3.06 and 3 at 3.13 Å) and 4 La (3 at 3.26 and 1 at 3.41 Å)", "Ni1": "6 Ni at 2.54 Å and 6 La at 3.06 Å [icosahedron]", "Ni2": "2 Zn at 2.47 and 2.50 Å, 5 Ni (2 at 2.53, 1 at 2.54 and 2 at 2.66 Å) and 5 La (2 at 2.96, 1 at 3.13 and 2 at 3.26 Å) [icosahedron]", "Zn": "6 Ni (3 at 2.47 and 3 at 2.50 Å), 3 La at 2.99 Å and 3 Zn at 3.00 Å"}, "lowest_mixture_of_other_formulas": [{"formula": "LaNi2Zn", "space_group": "R-3m", "share_of_atoms": 0.667, "formation_energy_eV_per_atom": -0.358, "structure_is_from": "OQMD"}, {"formula": "La2Ni7", "space_group": "P6_3/mmc", "share_of_atoms": 0.221, "formation_energy_eV_per_atom": -0.257, "structure_is_from": "the Materials Project"}, {"formula": "La7Ni16", "space_group": "I-42m", "share_of_atoms": 0.113, "formation_energy_eV_per_atom": -0.278, "structure_is_from": "the Materials Project"}], "energy_above_that_mixture_meV_per_atom": 22}, "notes_on_the_results": {"notes": ["The relaxed crystal is itself among the listed phases, one from Alexandria.", "No lower state came from starting with parallel or opposed spins."]}, "run_times": {"relaxation_and_ground_state": ["The learned potential PET-OMat, first guess at the structure, which DFT may not use (12 atoms): 9 s on 4 vCPUs (Intel Xeon).", "r²SCAN single point, 7 runs (12 atoms): from 8 s (200 k-points, light settings) to 21 s (500 k-points) on 4 vCPUs (AMD EPYC), summing to 1.7 min.", "r²SCAN single point, 3 runs (24 atoms, spin-polarised, light settings): from 18 s (98 k-points) to 33 s (100 k-points) on 16 vCPUs (AMD EPYC), summing to 81 s.", "r²SCAN relaxation (12 atoms, 196 k-points, 4 steps): 10 s on 16 vCPUs (AMD EPYC).", "r²SCAN single point with band energies (12 atoms, 256 k-points, bands at 150 k-points): 17 s on 16 vCPUs (AMD EPYC).", "Together these used 36 vCPU-minutes."]}}